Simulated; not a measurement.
{"material": "amorphous Nb₆₈Al₃₂ oxide", "family": "optical oxide films and glasses", "design": {"base": "Nb", "second": "Al", "second_percent": 32, "third": null, "third_percent": 0, "fourth": null, "fourth_percent": 0}, "nominal_atomic_percent": {"Al": 10.06, "Nb": 21.38, "O": 68.55}, "method": "One cell of this glass, which learned potentials quenched from the melt and DFT then relaxed. One cell's values scatter about the glass's. Springs kept the hot anions from pairing. So fast a quench leaves more disorder than a real glass has, and the composition may really crystallise or unmix. VASP then calculated the cells in r²SCAN+rVV10 at one k-point, without spin. A cell counts as relaxed if no force is over 0.15 eV/Å. A learned potential proposes how the ions follow a strain or a field, and directions in which it slides are pinned. That can leave one cell's modulus a fifth too high. The moduli are Voigt's averages, an upper bound. Neighbours are counted within 1.32 times the cation's usual distance to its three nearest anions, and their means are over the cations. The mean bond length averages each kind of bond's median. The formation energy is from the elements' crystals and molecules, whose runs had their own cutoff and k-meshes, with no correction. The electrons' responses are plain r²SCAN's. The spectrum is of independent electrons on a finer mesh, with the empty bands raised by HSE06's shift. Tauc's line is fitted where α is 30,000 to 200,000 per cm, and no gap is given where it ends well below the cells' lowest transitions. The index is at 633 nm, from ε∞ in a finite field, with that spectrum's dispersion.", "check_against_measurements": {"summary": "Against measurements on dense films and bulk glasses of oxides and oxynitrides, this method's mean error, and its root-mean-square error in a change, were: density 1% low and 5% (45 cases); Young's modulus 18% low and 21% (29 cases); index 1% high and 3% (34 cases); dielectric constant κ 3% low and 37% (76 cases); Tauc gap 13% low and 23% (31 cases, and 1 with no value). Over amorphous materials of all sorts, they were 1% high and 2% for 50 bond lengths, and 1% high and 13% for 53 coordination numbers. No formation energy or thermal conductivity was compared.", "properties": {"density": {"bar": "met", "least_change_taken_as_resolved": "12%"}, "Young's modulus": {"bar": "missed, with an error in a change of 21% (23% among films), against a bar of 11% and 64% for predicting no change", "least_change_taken_as_resolved": "26%"}, "refractive index": {"bar": "missed, with an error in a change of 4.1% among films, against a bar of 3.5% and 19% for predicting no change", "least_change_taken_as_resolved": "7%"}, "dielectric constant κ": {"bar": "missed, with an error in a change of 37% (45% among films), against a bar of 15% and 90% for predicting no change", "least_change_taken_as_resolved": "57%"}, "Tauc gap": {"bar": "missed, with an error in a change of 23%, against a bar of 9% and 39% for predicting no change", "least_change_taken_as_resolved": "26%"}, "mean bond length": {"bar": "missed, with an error in a change of 2.7% among films, against a bar of 2% and 22% for predicting no change", "least_change_taken_as_resolved": "4%"}, "mean coordination number": {"bar": "missed, with an error in a change of 13% (15% among films), against a bar of 10% and 69% for predicting no change", "least_change_taken_as_resolved": "17%"}}}, "atoms_in_the_cell": {"Al": 11, "Nb": 21, "O": 69}, "density_g_per_cm3": 4.006, "youngs_modulus_gpa": 75.427, "mean_coordination": 5.125, "mean_bond_length_angstrom": 1.897, "formation_energy_ev_per_atom": -2.938, "static_dielectric_constant": 15.411, "refractive_index": 2.009, "tauc_gap_ev": 4.426, "bulk_modulus_gpa": 67.607, "shear_modulus_gpa": 28.7, "electronic_dielectric_constant": 3.86, "hse06_gap_between_levels_at_gamma_ev": 3.9, "failures": [], "structure_from_the_learned_potential": {"cubic_cell_side_angstrom": 11.157, "positions_angstrom": {"Al": [[3.439, 4.154, 0.175], [4.83, 4.162, 2.977], [5.655, 8.145, 8.798], [6.472, 3.621, 0.529], [0.281, 4.985, 6.536], [2.485, 6.198, 2.497], [2.723, 5.856, 8.55], [7.963, 4.746, 4.078], [8.529, 8.011, 4.904], [1.555, 6.78, 11.011], [0.036, 1.489, 0.17]], "Nb": [[6.099, 6.914, 3.335], [3.351, 0.702, 10.988], [2.063, 3.023, 4.425], [8.244, 0.6, 1.378], [8.385, 5.974, 7.917], [3.651, 6.276, 5.491], [5.429, 4.649, 8.552], [4.488, 8.52, 1.015], [6.247, 10.184, 3.092], [0.708, 7.848, 4.604], [11.148, 4.068, 9.336], [0.909, 0.174, 2.852], [6.761, 0.049, 9.428], [11.147, 4.473, 2.818], [9.524, 0.084, 5.546], [4.143, 0.986, 5.056], [10.474, 8.414, 1.79], [9.231, 5.618, 0.023], [2.778, 9.243, 6.947], [0.631, 0.686, 8.432], [6.954, 2.601, 6.702]], "O": [[7.123, 8.659, 3.944], [2.382, 7.169, 9.566], [6.475, 4.78, 3.156], [0.372, 2.473, 8.066], [4.904, 4.112, 1.216], [10.055, 8.21, 3.884], [1.297, 0.572, 1.006], [5.194, 3.267, 7.348], [10.326, 4.457, 1.22], [5.955, 7.141, 1.512], [1.318, 4.969, 7.968], [6.774, 9.539, 8.66], [1.692, 10.142, 8.08], [10.566, 0.366, 3.993], [7.365, 3.753, 5.356], [4.13, 5.81, 7.475], [0.68, 2.965, 10.664], [7.929, 6.491, 4.065], [8.689, 9.653, 5.692], [2.321, 0.834, 3.784], [3.053, 4.587, 5.437], [2.432, 7.37, 6.581], [0.65, 2.606, 3.01], [8.867, 6.692, 9.569], [2.943, 7.57, 1.285], [9.393, 4.01, 9.876], [8.461, 1.503, 5.968], [0.472, 8.107, 0.415], [7.264, 1.381, 8.283], [9.59, 9.973, 1.499], [7.671, 4.896, 0.588], [0.53, 6.466, 2.681], [2.301, 5.343, 0.796], [2.474, 7.225, 4.08], [10.778, 0.489, 9.914], [5.07, 0.554, 10.123], [5.775, 1.308, 5.869], [3.662, 10.286, 0.871], [4.079, 2.823, 3.834], [5.4, 6.873, 5.227], [1.114, 9.324, 5.579], [4.215, 5.823, 3.255], [9.222, 7.075, 1.247], [6.498, 10.19, 1.302], [9.972, 4.933, 7.527], [2.787, 1.962, 5.934], [7.11, 2.08, 1.149], [7.841, 0.187, 3.233], [10.676, 0.056, 6.997], [0.154, 5.705, 10.341], [4.875, 8.707, 3.017], [2.018, 4.568, 3.188], [9.634, 4.394, 3.854], [4.329, 8.771, 7.825], [0.927, 9.47, 2.836], [3.291, 2.392, 0.477], [5.066, 8.299, 10.447], [3.695, 10.454, 5.768], [8.461, 7.147, 6.536], [0.619, 3.709, 5.398], [7.364, 4.307, 7.837], [4.945, 0.303, 3.433], [2.319, 0.889, 9.498], [3.657, 4.669, 9.639], [8.114, 0.055, 10.661], [5.983, 3.656, 10.018], [6.38, 6.51, 8.544], [9.849, 1.5, 1.284], [0.095, 6.469, 5.637]]}}, "structure_relaxed_by_dft": {"cubic_cell_side_angstrom": 11.158, "positions_angstrom": {"Al": [[3.436, 4.155, 0.173], [4.844, 4.153, 2.968], [5.635, 8.125, 8.778], [6.486, 3.641, 0.518], [0.283, 4.943, 6.537], [2.502, 6.222, 2.497], [2.726, 5.869, 8.544], [7.979, 4.726, 4.073], [8.541, 8.002, 4.885], [1.582, 6.805, 11.031], [0.076, 1.542, 0.17]], "Nb": [[6.111, 6.898, 3.349], [3.309, 0.702, 11.016], [2.074, 3.028, 4.422], [8.314, 0.641, 1.389], [8.38, 5.968, 7.904], [3.658, 6.272, 5.478], [5.42, 4.638, 8.546], [4.521, 8.536, 0.991], [6.181, 10.13, 3.068], [0.734, 7.82, 4.625], [11.151, 4.102, 9.345], [0.88, 0.199, 2.837], [6.723, 0.045, 9.458], [11.158, 4.503, 2.814], [9.539, 0.074, 5.56], [4.131, 0.96, 5.048], [10.514, 8.445, 1.798], [9.235, 5.665, 0.018], [2.747, 9.231, 6.943], [0.625, 0.704, 8.449], [6.957, 2.584, 6.699]], "O": [[7.138, 8.633, 3.908], [2.372, 7.177, 9.558], [6.487, 4.763, 3.151], [0.366, 2.495, 8.094], [4.911, 4.128, 1.206], [10.083, 8.203, 3.896], [1.329, 0.6, 0.989], [5.185, 3.267, 7.332], [10.315, 4.491, 1.23], [5.98, 7.148, 1.529], [1.316, 4.98, 7.973], [6.722, 9.544, 8.677], [1.711, 10.159, 8.1], [10.549, 0.406, 3.998], [7.358, 3.727, 5.336], [4.127, 5.81, 7.466], [0.713, 3.028, 10.691], [7.95, 6.47, 4.06], [8.687, 9.649, 5.667], [2.291, 0.816, 3.795], [3.046, 4.583, 5.455], [2.39, 7.351, 6.545], [0.694, 2.636, 2.972], [8.878, 6.708, 9.546], [2.974, 7.555, 1.279], [9.392, 4.032, 9.88], [8.463, 1.486, 5.988], [0.511, 8.144, 0.425], [7.226, 1.369, 8.298], [9.634, 10.015, 1.505], [7.663, 4.939, 0.557], [0.553, 6.529, 2.668], [2.29, 5.333, 0.81], [2.507, 7.25, 4.068], [10.773, 0.53, 9.943], [5.042, 0.531, 10.147], [5.771, 1.302, 5.844], [3.605, 10.246, 0.845], [4.067, 2.826, 3.818], [5.425, 6.844, 5.25], [1.086, 9.328, 5.597], [4.221, 5.804, 3.272], [9.254, 7.113, 1.252], [6.31, 10.034, 1.271], [9.978, 4.933, 7.53], [2.799, 1.957, 5.931], [7.176, 2.127, 1.155], [7.796, 0.14, 3.162], [10.687, 0.064, 7.01], [0.141, 5.745, 10.362], [4.836, 8.659, 3.071], [1.993, 4.619, 3.23], [9.657, 4.385, 3.868], [4.306, 8.712, 7.79], [0.935, 9.497, 2.857], [3.311, 2.398, 0.491], [5.026, 8.235, 10.42], [3.683, 10.434, 5.774], [8.481, 7.134, 6.518], [0.626, 3.64, 5.427], [7.368, 4.289, 7.825], [4.904, 0.284, 3.405], [2.308, 0.933, 9.51], [3.653, 4.68, 9.639], [8.061, 0.031, 10.734], [5.991, 3.644, 10.008], [6.386, 6.499, 8.527], [9.934, 1.519, 1.343], [0.112, 6.389, 5.585]]}}, "run_times": ["melt and quench on the learned potential PET-MAD-S 1.6 (with VASP's single points, to correct its pressure), 6 runs (101 to 102 atoms): 6,811 to 16,386 s each on 4 vCPUs (AMD EPYC).", "r²SCAN+rVV10 relaxation in VASP, 6 runs (101 to 102 atoms): 446 to 1,905 s each on 16 vCPUs (AMD EPYC, Intel Xeon).", "r²SCAN response to a field in VASP, 4 runs (101 to 102 atoms): 2,357 to 4,189 s each on 16 vCPUs (AMD EPYC).", "r²SCAN+rVV10 force constants in VASP, 4 runs (101 to 102 atoms): 548 to 1,974 s each on 16 vCPUs (AMD EPYC).", "r²SCAN+rVV10 elastic constants in VASP, 6 runs (101 to 102 atoms): 969 to 2,019 s each on 16 vCPUs (AMD EPYC, Intel Xeon).", "HSE06 levels in VASP, 4 runs (101 to 102 atoms): 209 to 569 s each on 16 vCPUs (AMD EPYC).", "r²SCAN optical spectrum in VASP, 4 runs (101 to 102 atoms): 698 to 1,546 s each on 16 vCPUs (AMD EPYC, Intel Xeon)."]}